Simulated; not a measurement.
{"formula": "AgAu4Zn10", "space_group": "R-3m", "property": "Mössbauer parameters", "of": {"nucleus": "197Au"}, "method": {"name": "r²SCAN", "program": "dft", "known_error": "Those of linear gold(I) were 11 to 38% too small, and those of square-planar gold(III) up to 1.9 mm/s off, most of all where the measured one is near zero."}, "notes": ["Spin–orbit coupling is left out, which can move the gradients at and beside Au. In our tests it moved some heavy elements' by next to nothing, and Bi's in Bi₂Se₃ by over half.", "The line was fitted to shifts from −1.47 to +2.45 mm/s, so one outside that range may be further off."], "structure": {"cell": {"a": 4.425, "c": 47.763}, "sites": [["Ag", "3a", 0, 0, 0], ["Au", "6c", 0, 0, 0.2003], ["Au", "6c", 0, 0, 0.3994], ["Zn", "6c", 0, 0, 0.056], ["Zn", "6c", 0, 0, 0.1452], ["Zn", "6c", 0, 0, 0.2554], ["Zn", "6c", 0, 0, 0.3445], ["Zn", "6c", 0, 0, 0.4545]], "relaxed_in": "r²SCAN", "starting_structure": "a calculated one from the Alexandria database"}, "values": {"sites": {"Au1": {"isomer_shift_mm_per_s": null, "quadrupole_splitting_mm_per_s": 1.87, "Vzz_1e21_V_per_m2": 17.6, "asymmetry": 0, "Vzz_axis": "along c (towards a neighbouring Zn)"}, "Au2": {"isomer_shift_mm_per_s": null, "quadrupole_splitting_mm_per_s": 2.05, "Vzz_1e21_V_per_m2": 19.4, "asymmetry": 0, "Vzz_axis": "along c (towards a neighbouring Zn)"}}}, "ground_state": {"method": "r²SCAN", "program": "dft", "energy_above_hull_meV_per_atom": 77, "magnetic_order": "none"}, "notes_on_the_results": {"notes": ["The parameters are for atoms at rest. Velocities are for the γ ray of 77.3 keV. The splitting has the sign of eQVzz, for the ground level's tabulated quadrupole moment Q of +547 mb (Stone, IAEA, INDC(NDS)-0833, 2021). A site's number counts its element's sites in the structure's order.", "At Au1 the isomer shift comes out as +5.08 mm/s.", "At Au2 the isomer shift comes out as +5.00 mm/s.", "By Löwdin's projections in the DFT code, Au1's d orbitals hold 9.80 electrons, and dxy + dx²−y² − (dxz + dyz)/2 − dz² is −0.02, with z along the axis of Vzz; Au2's d orbitals hold 9.79 electrons, and dxy + dx²−y² − (dxz + dyz)/2 − dz² is −0.03, with z along the axis of Vzz. These counts move charge from anions to cations, so they compare only between sites with like neighbours, and to about 0.03 electron. A positive imbalance makes Vzz more positive, but uneven p orbitals, which aren't counted, often outweigh it.", "The isomer shift is against a source in Pt, from the density at the nucleus by a straight line that is fitted to the measured shifts of 12 sites. It misses those by nearly a fifth of their range, so the shift isn't given as a value."]}, "run_times": {"this_property": ["r²SCAN single point with electric field gradients (15 atoms, 968 k-points): 1.7 min on 4 vCPUs (Intel Xeon).", "r²SCAN single point with electric field gradients on a coarser k-mesh as a check (15 atoms, 432 k-points): 79 s on 4 vCPUs (Intel Xeon).", "r²SCAN single point (15 atoms, 361 k-points): 16 s on 16 vCPUs (Intel Xeon).", "Together these used 16 vCPU-minutes."]}}